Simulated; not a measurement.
{"formula": "ZrCl3", "space_group": "P6_3/mcm", "property": "a calculation that gave no result", "of": "relaxed structure and ground state", "method": {"name": "AM05", "program": "VASP 6.6.1", "in_general": "The crystal is relaxed with density functional theory in VASP, a plane-wave PAW code, using AM05, a GGA functional, with spin. DFT starts from a learned potential's guess (PET-MAD or PET-OMat) where that lies near the starting structure, and from the starting structure too where the guess goes far. A few collinear magnetic orders are tried wherever a moment survives, and the relaxation keeps the starting symmetry unless such an order lowers it. All this is at 0 K, for perfectly ordered crystals, without zero-point energy, spin–orbit coupling, a Hubbard U or long-range dispersion forces. VASP gives the energies, forces and stresses, and our own optimiser moves the atoms and the cell, with the stress corrected for the finite cutoff.", "caveats": ["This is the usual hexagonal ZrCl₃. We have no sound measured structure of a monoclinic one."]}, "notes": ["Its times may leave out other runs that it had begun."], "structure": {"relaxed_in": null, "starting_structure": "a calculated one from the Materials Project", "before_relaxation": {"space_group": "P6_3/mcm", "cell": {"a": 6.536, "c": 6.049}, "sites": [["Zr", "2b", 0, 0, 0], ["Cl", "6g", 0.3141, 0, 0.25]]}}, "notes_on_the_results": {"notes": ["The electrons did not reach self-consistency."]}, "run_times": {"this_calculation": ["VASP, AM05 single point (8 atoms, 3×3×3 k-mesh, spin-polarised, light settings): 8.4 min on 16 vCPUs (AMD EPYC).", "The learned potential PET-OMat, finite-difference Hessian to precondition DFT's relaxation (8 atoms): 10 s on 4 vCPUs (AMD EPYC).", "VASP, AM05 relaxation, with its SCF unconverged, 2 runs (8 atoms, 4×4×4 k-mesh): 38 s each on 16 vCPUs (AMD EPYC).", "VASP, check of an input that wasn't run, unfinished: 2 s on 16 vCPUs (AMD EPYC).", "Together these used 2.6 vCPU-hours."]}}